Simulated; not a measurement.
{"formula": "Rb4H2BrCl", "space_group": "P2/m", "property": "relaxed structure and formation energy", "method": {"name": "r²SCAN+rVV10", "program": "dft"}, "notes": ["A learned potential took the relaxation's first steps, and DFT finished it. No distortion of lower symmetry was looked for, except any that an order of spins or orbitals brings, so the crystal may be unstable against one.", "The hull is built from a list of measured and predicted phases of these elements, in the same method. Most of those were relaxed by a learned potential and then loosely by DFT, which in a few left the potential's cell as it was.", "The formation energy leaves out zero-point energy, which matters with so much hydrogen.", "A label such as Rb1 counts that element's sites, in the structure's order.", "The formation energy is relative to bcc Rb, H₂ molecules, solid Br₂ and Cl₂ molecules.", "Our list of phases has no other structure of this formula, so none was compared.", "The gap in r²SCAN+rVV10 is typically 20 to 30% too narrow, by our tests."], "structure": {"cell": {"a": 7.763, "b": 4.481, "c": 7.831, "beta": 109.3}, "sites": [["Rb", "2m", 0.2672, 0, 0.7812], ["Rb", "2n", 0.248, 0.5, 0.2242], ["H", "1a", 0, 0, 0], ["H", "1e", 0.5, 0.5, 0], ["Br", "1f", 0, 0.5, 0.5], ["Cl", "1g", 0.5, 0, 0.5]], "relaxed_in": "r²SCAN+rVV10", "before_relaxation": {"source": "a calculated one from the Alexandria database", "space_group": "P2/m", "cell": {"a": 7.929, "b": 4.568, "c": 7.982, "beta": 109.3}, "sites": [["Rb", "2m", 0.2666, 0, 0.7785], ["Rb", "2n", 0.2485, 0.5, 0.2263], ["H", "1a", 0, 0, 0], ["H", "1e", 0.5, 0.5, 0], ["Br", "1f", 0, 0.5, 0.5], ["Cl", "1g", 0.5, 0, 0.5]]}}, "values": {"formation_energy_eV_per_atom": -1.186, "energy_above_hull_meV_per_atom": 20, "cohesive_energy_eV_per_atom": 2.53, "band_gap_eV": 3.74, "gap_is_direct": false, "least_direct_gap_eV": 3.81, "density_g_per_cm3": 2.97, "volume_Å3_per_atom": 32.13, "magnetic_order": "none", "dimensions_of_bonding": 3, "is_polar": false, "nearest_neighbours_Å": {"Rb–H": 3.03, "Rb–Cl": 3.27, "Rb–Br": 3.33}, "neighbours": {"Rb1": "3 H (2 at 3.03 and 1 at 3.10 Å), 1 Cl at 3.28 Å and 2 Br at 3.34 Å [RbH₃ClBr₂ octahedron, uneven bonds, angles 84 to 95°]", "Rb2": "3 H (1 at 3.03 and 2 at 3.09 Å), 2 Cl at 3.27 Å and 1 Br at 3.33 Å [RbH₃Cl₂Br octahedron, uneven bonds, angles 85 to 94°]", "H1": "6 Rb (4 at 3.09 and 2 at 3.10 Å)", "H2": "6 Rb at 3.03 Å", "Br": "6 Rb (2 at 3.33 and 4 at 3.34 Å)", "Cl": "6 Rb (4 at 3.27 and 2 at 3.28 Å)"}, "lowest_mixture_of_other_formulas": [{"formula": "RbH", "space_group": "Fm-3m", "share_of_atoms": 0.5, "formation_energy_eV_per_atom": -0.279, "structure_is_from": "the Materials Project"}, {"formula": "RbBr", "space_group": "Pm-3m", "share_of_atoms": 0.25, "formation_energy_eV_per_atom": -1.985, "structure_is_from": "the Materials Project"}, {"formula": "RbCl", "space_group": "Pm-3m", "share_of_atoms": 0.25, "formation_energy_eV_per_atom": -2.282, "structure_is_from": "the Materials Project"}], "energy_above_that_mixture_meV_per_atom": 20}, "notes_on_the_results": {"notes": ["The RbBr in the mixture lies 3 meV per atom below its usual form, which is in space group Fm-3m (COD 9009737).", "The RbCl in the mixture lies 5 meV per atom below its usual form, which is in space group Fm-3m (COD 9009736).", "No moments survive from a start with parallel spins.", "The band gap is indirect, from the zone-boundary point k = (0.5, 0.5, 0) to the zone-boundary point k = (0, 0, 0.5). The least direct gap lies at the zone-boundary point k = (0, 0, 0.5). Here k is in the reciprocal axes of the conventional cell."], "on_the_method": {"known_error": "On compounds with a large volume per atom in our tests, it missed measured formation enthalpies by 0.06 eV per atom and volumes by 1.7% on average. Its competing phases and elements may have used any of our builds. Put on one zero, their energies agreed within 0.13 meV per atom in nine of ten, but about one magnetic run in fifty ended in another state."}}, "run_times": {"relaxation_and_ground_state": ["The learned potential PET-MAD, first guess at the structure, which DFT may not use (8 atoms): 14 s on 4 vCPUs (AMD EPYC).", "r²SCAN+rVV10 single point (8 atoms, 32 k-points, spin-polarised): 13 s on 4 vCPUs (Intel Xeon).", "r²SCAN+rVV10 relaxation (8 atoms, 32 k-points, 6 steps): 16 s on 4 vCPUs (Intel Xeon).", "r²SCAN+rVV10 relaxation (8 atoms, 144 k-points, 2 steps): 10 s on 16 vCPUs (Intel Xeon).", "r²SCAN+rVV10 single point with band energies (8 atoms, 36 k-points, bands at 96 k-points): 6 s on 16 vCPUs (Intel Xeon).", "r²SCAN+rVV10 single point with band energies (8 atoms, 36 k-points, bands at 20 k-points): 8 s on 4 vCPUs (Intel Xeon).", "Together these used 7.7 vCPU-minutes."]}}